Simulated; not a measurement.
{"formula": "KMgAuSe2", "space_group": "Cmme", "property": "electric field gradients and quadrupole couplings", "method": {"name": "r²SCAN+rVV10", "program": "dft", "known_error": "These runs use's own PAW data, which differ from the ground state's."}, "notes": ["The gradients are for atoms at rest. Vzz is the tensor's principal value of largest size. A coupling is the size of eQVzz/h, for the isotope's tabulated quadrupole moment Q (Stone, IAEA, INDC(NDS)-0833, 2021).", "Spin–orbit coupling is left out, which can move the gradients at and beside Au. In our tests it moved some heavy elements' by next to nothing, and Bi's in Bi₂Se₃ by over half.", "The remaining notes are on the crystal's structure and ground state.", "The gap in r²SCAN+rVV10 is typically 20 to 30% too narrow, by our tests.", "With spin–orbit coupling a gap in r²SCAN+rVV10 is usually too narrow, so it needn't be nearer the real one than the gap without."], "values": {"sites": {"K": {"Vzz_1e21_V_per_m2": 0.69, "asymmetry": 0.24, "isotope": "39K", "quadrupole_coupling_size_MHz": 1.0, "highest_NQR_line_MHz": 0.505}, "Mg": {"Vzz_1e21_V_per_m2": 1.41, "asymmetry": 0.23, "isotope": "25Mg", "quadrupole_coupling_size_MHz": 6.77, "highest_NQR_line_MHz": 2.01}, "Au": {"Vzz_1e21_V_per_m2": -48.0, "asymmetry": 0.51, "Vzz_axis": "towards a neighbouring Se", "isotope": "197Au", "quadrupole_coupling_size_MHz": 635, "highest_NQR_line_MHz": 331}, "Se": {"Vzz_1e21_V_per_m2": 18.1, "asymmetry": 0.36}}}, "structure": {"cell": {"a": 6.426, "b": 14.112, "c": 5.847}, "sites": [["K", "4g", 0, 0.25, 0.2842], ["Mg", "4a", 0.25, 0, 0], ["Au", "4d", 0, 0, 0.5], ["Se", "8m", 0, 0.1198, 0.7985]], "relaxed_in": "r²SCAN+rVV10", "starting_structure": "a calculated one, made by putting other elements into a structure from the Materials Project or the Crystallography Open Database and relaxing it with the learned potential PET-OMat"}, "ground_state": {"method": "r²SCAN+rVV10", "program": "dft", "energy_above_hull_meV_per_atom": 16, "magnetic_order": "none"}, "notes_on_the_results": {"notes": ["By Löwdin's projections in the DFT code, Au's d orbitals hold 9.74 electrons, and dxy + dx²−y² − (dxz + dyz)/2 − dz² is +0.20, with z along the axis of Vzz. These counts move charge from anions to cations, so they compare only between sites with like neighbours, and to about 0.03 electron. A positive imbalance makes Vzz more positive, but uneven p orbitals, which aren't counted, often outweigh it.", "The gradient at Au is less sure than the known error says. Those of linear gold(I) were 11 to 38% too small, and those of square-planar gold(III) up to 1.9 mm/s off, most of all where the measured one is near zero."]}, "run_times": {"this_property": ["r²SCAN+rVV10 single point with electric field gradients (10 atoms, 160 k-points): 29 s on 4 vCPUs (Intel Xeon).", "r²SCAN+rVV10 single point (10 atoms, 160 k-points): 50 s on 4 vCPUs (Intel Xeon).", "Together these used 5.3 vCPU-minutes."]}}